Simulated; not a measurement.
{"formula": "Cd2Br3Cl", "space_group": "Pm", "property": "relaxed structure and formation energy", "method": {"name": "r²SCAN+rVV10", "program": "dft", "known_error": "On layered crystals in our tests, it missed measured formation enthalpies by 0.08 eV per atom and volumes by 1.9% on average. Its competing phases and elements may have used any of our builds. Put on one zero, their energies agreed within 0.13 meV per atom in nine of ten, but about one magnetic run in fifty ended in another state."}, "notes": ["The hull is built from a list of measured and predicted phases of these elements, in the same method. Most of those were relaxed by a learned potential and then loosely by DFT, which in a few left the potential's cell as it was.", "A label such as Cd1 counts that element's sites, in the structure's order.", "The formation energy is relative to hcp Cd, solid Br₂ and Cl₂ molecules.", "The gap of a halide in r²SCAN+rVV10 is typically 25 to 35% too narrow, by our tests."], "values": {"formation_energy_eV_per_atom": -1.14, "energy_above_hull_meV_per_atom": 3, "cohesive_energy_eV_per_atom": 2.54, "band_gap_eV": 3.44, "gap_is_direct": false, "least_direct_gap_eV": 3.47, "density_g_per_cm3": 4.97, "volume_Å3_per_atom": 27.86, "magnetic_order": "none", "dimensions_of_bonding": 2, "is_polar": true, "nearest_neighbours_Å": {"Cd–Cl": 2.67, "Cd–Br": 2.77}, "neighbours": {"Cd1": "2 Cl at 2.67 Å and 4 Br (2 at 2.77 and 2 at 2.78 Å) [CdCl₂Br₄ octahedron, angles 87 to 95°]", "Cd2": "1 Cl at 2.67 Å and 5 Br at 2.77 Å [CdClBr₅ octahedron]", "Br1": "3 Cd at 2.77 Å", "Br2": "3 Cd at 2.77 Å", "Br3": "3 Cd (1 at 2.77 and 2 at 2.78 Å)", "Cl": "3 Cd at 2.67 Å"}, "shortest_distances_of_other_pairs_Å": {"Cd–Cd": 3.92}, "lowest_mixture_of_other_formulas": [{"formula": "CdBr2", "space_group": "P6_3mc", "share_of_atoms": 0.75, "formation_energy_eV_per_atom": -1.048, "structure_is_from": "the Materials Project"}, {"formula": "CdCl2", "space_group": "R-3m", "share_of_atoms": 0.25, "formation_energy_eV_per_atom": -1.429, "structure_is_from": "the Materials Project"}], "energy_above_that_mixture_meV_per_atom": 3}, "structure": {"cell": {"a": 6.824, "b": 3.946, "c": 6.606, "beta": 110.02}, "sites": [["Cd", "1a", 0, 0, 0], ["Cd", "1b", 0.4959, 0.5, 0.9986], ["Br", "1a", 0.247, 0, 0.7434], ["Br", "1a", 0.7487, 0, 0.2522], ["Br", "1b", 0.7468, 0.5, 0.7459], ["Cl", "1b", 0.2395, 0.5, 0.2255]], "relaxed_in": "r²SCAN+rVV10", "before_relaxation": {"source": "a calculated one from the Open Quantum Materials Database", "space_group": "Pm", "cell": {"a": 7.037, "b": 3.915, "c": 7.064, "beta": 115.17}, "sites": [["Cd", "1a", 0, 0, 0], ["Cd", "1b", 0.4971, 0.5, 0.9951], ["Br", "1a", 0.2258, 0, 0.7487], ["Br", "1a", 0.7686, 0, 0.2456], ["Br", "1b", 0.7271, 0.5, 0.7505], ["Cl", "1b", 0.26, 0.5, 0.2189]]}}, "notes_on_the_results": {"notes": ["DFT reaches this structure both by itself and after a learned potential has taken the relaxation's first steps. No distortion of lower symmetry was looked for, except any that an order of spins or orbitals brings, so the crystal may be unstable against one.", "Through its 4 Br and 2 Cl, Cd1 shares edges with 6 Cd. Through its 5 Br and 1 Cl, Cd2 shares edges with 6 Cd.", "The strongest bonds, judged by their lengths, form layers, and the shortest contact between those is Br–Br at 3.81 Å.", "Another structure of this formula, one from Alexandria in space group C2/m, is level with the crystal, and has nearly the same volume.", "No moments survive from a start with parallel spins.", "The band gap is indirect, from the zone-boundary point k = (0.5, 0.5, −0.5) to Γ. The least direct gap lies at Γ. Here k is in the reciprocal axes of the conventional cell."]}, "run_times": {"relaxation_and_ground_state": ["The learned potential PET-MAD, first guess at the structure, which DFT may not use (6 atoms): 15 s on 4 vCPUs (AMD EPYC).", "r²SCAN+rVV10 single point, 2 runs (6 atoms, 54 k-points, spin-polarised): 13 s each on 4 vCPUs (Intel Xeon).", "r²SCAN+rVV10 relaxation, 3 runs (6 atoms): from 11 s (32 k-points, 5 steps) to 24 s (54 k-points, 7 steps) on 4 vCPUs (Intel Xeon), summing to 48 s.", "r²SCAN+rVV10 relaxation (6 atoms, 240 k-points, 4 steps): 8 s on 16 vCPUs (AMD EPYC).", "r²SCAN+rVV10 single point with band energies, 2 runs (6 atoms, 54 k-points): 16 s (bands at 28 k-points) and 19 s (bands at 122 k-points) on 4 vCPUs (Intel Xeon).", "Together these used 10 vCPU-minutes."]}}